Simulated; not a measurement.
{"formula": "La2AuAl2", "space_group": "C2/m", "property": "electric field gradients and quadrupole couplings", "method": {"name": "r²SCAN", "program": "dft", "known_error": "These runs use's own PAW data, which differ from the ground state's."}, "notes": ["The gradients are for atoms at rest. Vzz is the tensor's principal value of largest size. A coupling is the size of eQVzz/h, for the isotope's tabulated quadrupole moment Q (Stone, IAEA, INDC(NDS)-0833, 2021). A site's number counts its element's sites in the structure's order.", "Spin–orbit coupling is left out, which can move the gradients at and beside Au. In our tests it moved some heavy elements' by next to nothing, and Bi's in Bi₂Se₃ by over half."], "caution": "Some of these results are doubtful; see the notes after them.", "values": {"sites": {"La1": {"Vzz_1e21_V_per_m2": 6.47, "asymmetry": 0.93, "isotope": "139La", "quadrupole_coupling_size_MHz": 32.3, "highest_NQR_line_MHz": 6.27}, "La2": {"Vzz_1e21_V_per_m2": 9.11, "asymmetry": 0.19, "isotope": "139La", "quadrupole_coupling_size_MHz": 45.4, "highest_NQR_line_MHz": 9.69}, "Au": {"Vzz_1e21_V_per_m2": 14.5, "asymmetry": 0.42, "Vzz_axis": "towards a neighbouring Al", "isotope": "197Au", "quadrupole_coupling_size_MHz": 192, "highest_NQR_line_MHz": 98.6}, "Al1": {"Vzz_1e21_V_per_m2": 1.13, "asymmetry": 0.46, "isotope": "27Al", "quadrupole_coupling_size_MHz": 4.0, "highest_NQR_line_MHz": 1.16}, "Al2": {"Vzz_1e21_V_per_m2": -0.56, "asymmetry": 0.48, "isotope": "27Al", "quadrupole_coupling_size_MHz": 1.97, "highest_NQR_line_MHz": 0.567}}}, "structure": {"cell": {"a": 11.041, "b": 4.71, "c": 11.217, "beta": 118.29}, "sites": [["La", "4i", 0.0793, 0, 0.3883], ["La", "4i", 0.3167, 0, 0.8258], ["Au", "4i", 0.3805, 0, 0.1503], ["Al", "4i", 0.0913, 0, 0.9482], ["Al", "4i", 0.3774, 0, 0.3875]], "relaxed_in": "r²SCAN", "starting_structure": "a calculated one from the Alexandria database"}, "ground_state": {"method": "r²SCAN", "program": "dft", "energy_above_hull_meV_per_atom": 55, "magnetic_order": "none"}, "notes_on_the_results": {"notes": ["By Löwdin's projections in the DFT code, Au's d orbitals hold 9.54 electrons, and dxy + dx²−y² − (dxz + dyz)/2 − dz² is −0.02, with z along the axis of Vzz. These counts move charge from anions to cations, so they compare only between sites with like neighbours, and to about 0.03 electron. A positive imbalance makes Vzz more positive, but uneven p orbitals, which aren't counted, often outweigh it.", "The gradient at Au is less sure than the known error says. Those of linear gold(I) were 11 to 38% too small, and those of square-planar gold(III) up to 1.9 mm/s off, most of all where the measured one is near zero.", "At La1, La2, Al1 and Al2, a coarser mesh of k-points may change the gradient by up to a quarter, or by 0.04 × 10²¹ V/m² where it is small.", "Where the asymmetry is near 1, Vzz's sign and axis say little."]}, "run_times": {"this_property": ["r²SCAN single point with electric field gradients (10 atoms, 1,620 k-points): 2.0 min on 16 vCPUs (Intel Xeon).", "r²SCAN single point with electric field gradients on a coarser k-mesh as a check (10 atoms, 882 k-points): 1.7 min on 4 vCPUs (AMD EPYC).", "r²SCAN single point (10 atoms, 450 k-points): 18 s on 16 vCPUs (AMD EPYC).", "Together these used 43 vCPU-minutes."]}}